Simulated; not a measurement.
{"series": "Wet etching by acetic acid, with 3 further water molecules: Si–NHSiH₃, with NH₂ or OH on the centre", "what_changes": "the number of OH groups on the centre", "about": "These values are gathered from the members' own records, and the series may have further members that aren't given here. A pair of members is compared in the methods that have both. The methods disagree on it if two put it in opposite orders, each by more than any stated margin, and it's otherwise too close to tell if one is within that margin. Signs are counted likewise. A percentage is null where the mean size is within the margin. Agreement between methods doesn't show that they're right.", "quantities": [{"quantity": "the free energy of the whole reaction with the neutral reagent, between separate molecules with no explicit water at 25 °C, in kJ/mol", "methods_and_checks": ["Each cluster is a free molecule, whose name gives the bond that breaks after a dash, or as atoms 1 and 2 of its SMILES, and one step's rate isn't a film's etch rate. The functionals' values are def2-TZVPD single points by PySCF 2.15.1, in SMD water unless another continuum is named, on B3LYP-D4's structures, which a learned potential proposed, and with B3LYP-D4's vibrations. Any CCSD(T) is Psi4 1.11's DLPNO, with MP2's correction to the basis limit and ωB97M-V's solvation. The separate reactants are the cluster alone, and the etchant with its waters, each at 1 mol/L but for water, which is pure.", "Against eight measured equilibria, ωB97M-V's net reactions are 28 kJ/mol (109%) too favourable for the four in which HF replaces a borate's OH, and 6 (47%) off on average for the rest."], "members": [{"member": "Si(NH₂)₃–NHSiH₃", "ωB97M-V": -27.1, "PBE0-D3(BJ)": -22.9, "r²SCAN-D4": -27.8, "LC-ωPBE-D3(BJ)": -24.1, "CCSD(T)": -24.4, "ωB97M-V in C-PCM": -28.7}, {"member": "Si(NH₂)₂(OH)–NHSiH₃", "ωB97M-V": -25.0, "PBE0-D3(BJ)": -21.2, "r²SCAN-D4": -26.2, "LC-ωPBE-D3(BJ)": -21.6, "CCSD(T)": -23.1, "ωB97M-V in C-PCM": -26.8}, {"member": "Si(OH)₃–NHSiH₃", "ωB97M-V": -14.1, "PBE0-D3(BJ)": -10.3, "r²SCAN-D4": -15.8, "LC-ωPBE-D3(BJ)": -9.5, "CCSD(T)": -13.8, "ωB97M-V in C-PCM": -18.3}], "agreement": {"margin": 4.0, "all methods": {"on_each_member's_sign": {"agree": 3, "disagree": 0}, "on_each_pair's_order": {"agree": 2, "disagree": 0, "too_close_to_tell": 1}}, "PBE0-D3(BJ) against ωB97M-V": {"on_each_member's_sign": {"agree": 3, "disagree": 0}, "on_each_pair's_order": {"agree": 2, "disagree": 0, "too_close_to_tell": 1}, "mean_difference": 3.93, "mean_absolute_difference_as_percent_of_the_mean_size": 17.8, "mean_absolute_difference_in_changes_between_members_as_percent_of_their_mean_size": 3.1}, "r²SCAN-D4 against ωB97M-V": {"on_each_member's_sign": {"agree": 3, "disagree": 0}, "on_each_pair's_order": {"agree": 2, "disagree": 0, "too_close_to_tell": 1}, "mean_difference": -1.2, "mean_absolute_difference_as_percent_of_the_mean_size": 5.4, "mean_absolute_difference_in_changes_between_members_as_percent_of_their_mean_size": 7.7}, "LC-ωPBE-D3(BJ) against ωB97M-V": {"on_each_member's_sign": {"agree": 3, "disagree": 0}, "on_each_pair's_order": {"agree": 2, "disagree": 0, "too_close_to_tell": 1}, "mean_difference": 3.67, "mean_absolute_difference_as_percent_of_the_mean_size": 16.6, "mean_absolute_difference_in_changes_between_members_as_percent_of_their_mean_size": 12.3}, "CCSD(T) against ωB97M-V": {"on_each_member's_sign": {"agree": 3, "disagree": 0}, "on_each_pair's_order": {"agree": 2, "disagree": 0, "too_close_to_tell": 1}, "mean_difference": 1.63, "mean_absolute_difference_as_percent_of_the_mean_size": 7.4, "mean_absolute_difference_in_changes_between_members_as_percent_of_their_mean_size": 18.5}, "ωB97M-V in C-PCM against ωB97M-V": {"on_each_member's_sign": {"agree": 3, "disagree": 0}, "on_each_pair's_order": {"agree": 2, "disagree": 0, "too_close_to_tell": 1}, "mean_difference": -2.53, "mean_absolute_difference_as_percent_of_the_mean_size": 11.5, "mean_absolute_difference_in_changes_between_members_as_percent_of_their_mean_size": 20.0}}}, {"quantity": "the free-energy barrier at 25 °C, in kJ/mol, as the largest rise from the separate reactants, their complex or an intermediate", "methods_and_checks": ["Each cluster is a free molecule, whose name gives the bond that breaks after a dash, or as atoms 1 and 2 of its SMILES, and one step's rate isn't a film's etch rate. The functionals' values are def2-TZVPD single points by PySCF 2.15.1, in SMD water unless another continuum is named, on B3LYP-D4's structures, which a learned potential proposed, and with B3LYP-D4's vibrations. Any CCSD(T) is Psi4 1.11's DLPNO, with MP2's correction to the basis limit and ωB97M-V's solvation. The separate reactants are the cluster alone, and the etchant with its waters, each at 1 mol/L but for water, which is pure. Every method's barrier is along the path whose top is the lowest found by ωB97M-V, though it may start from a minimum beside that path, and every method's highest free energy is on that same path, which needn't be the lowest by the other methods. These calculations missed their check against measurements. ωB97M-V's barriers are 13 kJ/mol (17%) off on average for molecules in water, and order 49 of 53 clearly different pairs rightly, but its differences are about as far off as the measured ones are large. Against films' etch rates it's 27 kJ/mol (30%) off for Si, Ge and their compounds, and 44 (54%) too low for metals' oxides. It orders only 24 of 35 clear pairs of films rightly, and wrongly makes nitride faster than silica in dilute HF, and Ge slower than Si in H₂O₂."]}, {"quantity": "the path's highest free energy above the separate reactants at 25 °C, in kJ/mol", "methods_and_checks": ["Each cluster is a free molecule, whose name gives the bond that breaks after a dash, or as atoms 1 and 2 of its SMILES, and one step's rate isn't a film's etch rate. The functionals' values are def2-TZVPD single points by PySCF 2.15.1, in SMD water unless another continuum is named, on B3LYP-D4's structures, which a learned potential proposed, and with B3LYP-D4's vibrations. Any CCSD(T) is Psi4 1.11's DLPNO, with MP2's correction to the basis limit and ωB97M-V's solvation. The separate reactants are the cluster alone, and the etchant with its waters, each at 1 mol/L but for water, which is pure. Every method's barrier is along the path whose top is the lowest found by ωB97M-V, though it may start from a minimum beside that path, and every method's highest free energy is on that same path, which needn't be the lowest by the other methods. These calculations missed their check against measurements. ωB97M-V's barriers are 13 kJ/mol (17%) off on average for molecules in water, and order 49 of 53 clearly different pairs rightly, but its differences are about as far off as the measured ones are large. Against films' etch rates it's 27 kJ/mol (30%) off for Si, Ge and their compounds, and 44 (54%) too low for metals' oxides. It orders only 24 of 35 clear pairs of films rightly, and wrongly makes nitride faster than silica in dilute HF, and Ge slower than Si in H₂O₂."], "members": [{"member": "Si(NH₂)₂(OH)–NHSiH₃", "ωB97M-V": 38.9, "PBE0-D3(BJ)": 37.5, "r²SCAN-D4": 33.5, "LC-ωPBE-D3(BJ)": 36.5, "ωB97M-V in C-PCM": 53.7}, {"member": "Si(OH)₃–NHSiH₃", "ωB97M-V": 52.6, "PBE0-D3(BJ)": 46.3, "r²SCAN-D4": 42.2, "LC-ωPBE-D3(BJ)": 51.5, "ωB97M-V in C-PCM": 55.4}], "agreement": {"margin": 4.0, "all methods": {"on_each_member's_sign": {"agree": 2, "disagree": 0}, "on_each_pair's_order": {"agree": 0, "disagree": 0, "too_close_to_tell": 1}}, "PBE0-D3(BJ) against ωB97M-V": {"on_each_member's_sign": {"agree": 2, "disagree": 0}, "on_each_pair's_order": {"agree": 1, "disagree": 0}, "mean_difference": -3.85, "mean_absolute_difference_as_percent_of_the_mean_size": 8.4, "mean_absolute_difference_in_changes_between_members_as_percent_of_their_mean_size": 35.8}, "r²SCAN-D4 against ωB97M-V": {"on_each_member's_sign": {"agree": 2, "disagree": 0}, "on_each_pair's_order": {"agree": 1, "disagree": 0}, "mean_difference": -7.9, "mean_absolute_difference_as_percent_of_the_mean_size": 17.3, "mean_absolute_difference_in_changes_between_members_as_percent_of_their_mean_size": 36.5}, "LC-ωPBE-D3(BJ) against ωB97M-V": {"on_each_member's_sign": {"agree": 2, "disagree": 0}, "on_each_pair's_order": {"agree": 1, "disagree": 0}, "mean_difference": -1.75, "mean_absolute_difference_as_percent_of_the_mean_size": 3.8, "mean_absolute_difference_in_changes_between_members_as_percent_of_their_mean_size": 9.5}, "ωB97M-V in C-PCM against ωB97M-V": {"on_each_member's_sign": {"agree": 2, "disagree": 0}, "on_each_pair's_order": {"agree": 0, "disagree": 0, "too_close_to_tell": 1}, "mean_difference": 8.8, "mean_absolute_difference_as_percent_of_the_mean_size": 19.2, "mean_absolute_difference_in_changes_between_members_as_percent_of_their_mean_size": 87.6}}}]}